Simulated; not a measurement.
{"what": "the O 1s and Si 2p XPS lines at a defect", "defect": "a dangling bond on O, backed by one Si", "place": "3.8 Å into the amorphous SiO₂ from interface 2, Si(001) under SiO₂", "stack": "SiO₂ on Si(001) (model 2)", "series": ["XPS lines: the dangling bonds of one stack, in a stack of SiO₂ on Si(001) (model 2)"], "model": "The clean cell has 257 atoms and is 12.2 × 12.2 Å in the plane. It repeats 18 Å of Si and 12 Å of amorphous SiO₂, with no vacuum. In the plane the Si has r²SCAN's lattice constant (a = 5.444 Å). The film is one small, fully bonded network of about 2.2 g/cm³, which stands in for the glass. The channel's atoms with one, two and three bonds to O number 5, 4 and 3 at interface 1, and 3, 4 and 5 at interface 2. The cell is one of 48 networks that were annealed by switching bonds under a model of springs, with six H atoms on chosen sorts of site. The learned potential PET-MAD relaxed the lowest, and r²SCAN chose among eight for a low energy, a clean gap, a small field in the channel and a usual density. The cell was aged until 47 anneals and pushes with PET-MAD proposed nothing that r²SCAN put 0.01 eV lower. r²SCAN then relaxed its atoms and its period. A real interface has many local structures, and this is only one.", "method": "XPS binding energies by ΔSCF in VASP 6.6.1, with plane waves to 420 eV and PAW potentials, in the screened hybrid HSE06, the meta-GGA r²SCAN and the GGA PBEsol, each self-consistent. A binding energy is the total energy with one core electron taken from one atom, less the ground state's, with the atoms held. The valence electrons relax about the hole. The hole is spherical and has no spin, and the other core electrons are frozen, so there are no multiplets, spin–orbit splittings, satellites or widths. The structures were relaxed beforehand in our DFT code's HSE06. The runs have the one k-point (¼, ¼, ¼). The electron leaves the cell, and the hole's periodic images are removed by this study's own solution of Komsa and Pasquarello's model, with the layers' calculated optical permittivities. That leaves a lone hole at its nearest interface, with the thick layer on each side going on for ever, and with any layer of under 8.5 Å between them as it is. No layer has free carriers. The defect has the lowest form that a search found near its site, from starts that were built by rule or proposed by learned potentials. It's named as it was built, and its bonds show what it became. Only a few of the added and near atoms have a hole. Most near ones were picked for a bond to an added atom or for the largest change of their potential in our DFT code, so they aren't typical. Each charge has the spin that a search for lower electronic states found in our DFT code, and keeps it with the hole. Of the charges that stayed at the defect, those given are up to three that HSE06 has lowest as the Fermi level crosses the gap of Si, with the one at its top, and the neutral one of a bare O vacancy. None under −4 was tried, and those over +4 only for some impurities and added protons. The defect's own images are removed by that model too, with static permittivities, and its cell is lined up with the clean stack at the far atoms. The PAW files are H, O and Si_GW. VASP's warning from BRMIX comes once, as a charged cell's run starts from neutral atoms' densities, and is harmless there. Where mixing didn't settle, a run went on by direct minimisation, and any error from FEXCP is that first try's.", "known_errors": "Against measurements, this study's HSE06 values (r²SCAN's at metals) were off on average by 0.32 eV (28.4%) in 55 shifts of atoms at interfaces or defects (with the right sign in 50 of the 51 of 0.3 eV or more), 0.33 eV (12.1%) in 16 shifts between layers (with the right sign in 16 of the 16 of 0.3 eV or more) and 0.42 eV (42% of a typical shift of 1 eV) in 38 lines counted from another element's or from a metal's Fermi level. Our marks are 25% with nine right signs in ten for each of the first two groups, and 0.5 eV for the third. By those, the first misses. Without GeO₂'s values, whose miss led us to change Ge's PAW file, the first group was 0.29 eV (26.6%) off, and the first misses. 49 more measured values have no calculated one. A measured peak's assignment to a bonding is itself often inferred, and some were measured on another shell, as Ga's and Ge's 3d. Of the shifts in the first two groups, O's 12 were 0.50 eV (32.1%) off; Si's 36 were 0.20 eV (10.8%) off. As a test of the frozen core, HSE06's shifts between gas molecules were set against all-electron ΔSCF in PySCF: O 1s was, on average over 15 shifts, 0.02 eV (1%) off; Si 2p was, on average over 5 shifts, 0.26 eV (12%) too large. In r²SCAN, a cell of twice the area moved six shifts in three clean stacks by up to 0.04 eV (4% of a shift of 1 eV), and a 4 × 4 mesh of k-points by up to 0.01. A shift between two layers includes this model's interface dipole. Its error can only be judged from the band offsets, which have the functional's own error too. In our DFT code's HSE06 its barrier for holes from Si into amorphous SiO₂, as a mean over its interfaces, is 0.73 eV (16%) under the median of 4 laboratories' measurements. Over this study's defects the size checks average 0.02, 0.03 and 0.07 eV at charges 0, ±1 and ±2 (about 9, 3 and 6% of the initial-state changes), though far-reaching forms have none. At ±3 and ±4, where few have one, the correction for the defect's images averages 0.4 eV (25%). No higher charge has one, so those are the least sure. ", "conventions": "A shift is positive where the binding energy is higher, and counts from a layer's mean line in the clean stack: O 1s from that of the amorphous SiO₂ and Si 2p from that of the Si. A mean line is that of the layer's regular inner atoms, with their mean initial state and the mean screening of up to three of them. A shift's initial-state part is that of the core's Kohn–Sham level in the ground state, and its final-state part is the rest, which comes from how the hole is screened. Each binding energy is calculated as a difference from the same line in a gas, and put on an absolute scale by the measured O 1s at 539.9 eV in H₂O (as given in Huang, J. Chem. Theory Comput., 20, 7990, 2024) and Si 2p at 107.3 eV in SiH₄ (as given in Ozaki, arXiv:1607.05544, 2016). A shift uses no measured value. The valence edge of Si is its bulk's, at the layer's middle in the clean stack, in each functional's own bands, and a crystal's includes spin–orbit coupling. Its distance from this cell's last filled level is our DFT code's, with r²SCAN's for PBEsol. A measurement from the Fermi level is higher by that level's height over the edge. An IAO charge is an atom's charge in our DFT code's intrinsic atomic orbitals, in HSE06, without the hole. Atoms keep their numbers in the clean stack. A depth counts from the plane that divides two layers, which an interface's own atoms can lie on either side of. Both interfaces are Si(001) under SiO₂. Added atoms follow the last. A change is an atom's binding energy with the defect, less its own in the clean stack. Places in Å count from the defect's centre, with z across the layers. A size check is what a cell of twice the area, relaxed again, would add to a line's initial-state part, going by the potential at that atom in our DFT code's HSE06. The values don't include it.", "mean_lines_of_the_clean_stack": [{"line": "Si 2p", "layer": "Si", "inner_atoms": 90, "of_which_a_hole_counts_in_the_mean": 1, "shift_eV": "the zero", "Si 2p binding energy from the valence edge of Si, eV": {"HSE06": 99.14, "r²SCAN": 99.29, "PBEsol": 99.61}, "standard_deviation_of_their_initial_state_shifts_in_PBEsol_eV": 0.09, "slope_of_the_layer's_initial_state_shifts_along_z_in_PBEsol_eV_per_nm": -0.01, "part of the line that is screening by the other layers, in the continuum model, eV": 0.02}, {"line": "Si 2p", "layer": "amorphous SiO₂", "inner_atoms": 15, "of_which_a_hole_counts_in_the_mean": 3, "shift_eV": {"HSE06": 4.08, "r²SCAN": 4.19, "PBEsol": 3.8}, "Si 2p binding energy from the valence edge of Si, eV": {"HSE06": 103.22, "r²SCAN": 103.48, "PBEsol": 103.42}, "standard_deviation_of_their_initial_state_shifts_in_PBEsol_eV": 0.16, "slope_of_the_layer's_initial_state_shifts_along_z_in_PBEsol_eV_per_nm": 0.08, "part of the line that is screening by the other layers, in the continuum model, eV": -0.25}, {"line": "O 1s", "layer": "amorphous SiO₂", "inner_atoms": 32, "of_which_a_hole_counts_in_the_mean": 3, "shift_eV": "the zero", "O 1s binding energy from the valence edge of Si, eV": {"HSE06": 532.24, "r²SCAN": 532.57, "PBEsol": 532.74}, "standard_deviation_of_their_initial_state_shifts_in_PBEsol_eV": 0.11, "slope_of_the_layer's_initial_state_shifts_along_z_in_PBEsol_eV_per_nm": 0.08, "part of the line that is screening by the other layers, in the continuum model, eV": -0.23}], "the_same_atoms_in_the_clean_stack": [{"atom": "O142", "place": "3.3 Å into the amorphous SiO₂ from interface 2", "bonds_angstrom": {"H143": 0.961, "Si160": 1.612}, "bond_angles_degrees": [124], "iao_charge": -0.86, "O 1s shift, eV": {"HSE06": -0.13, "r²SCAN": -0.12, "PBEsol": -0.21}, "parts_of_PBEsol's_shift_eV": {"initial_state": -0.38, "final_state": 0.17}}, {"atom": "Si124", "place": "2.2 Å into the amorphous SiO₂ from interface 2", "bonds_angstrom": {"O228": 1.609, "O232": 1.613, "O199": 1.621, "O249": 1.637}, "iao_charge": 1.83, "Si 2p shift, eV": {"HSE06": 3.93, "r²SCAN": 4.04, "PBEsol": 3.64}, "parts_of_PBEsol's_shift_eV": {"initial_state": 1.57, "final_state": 2.07}}, {"atom": "O232", "place": "2.0 Å into the amorphous SiO₂ from interface 2", "bonds_angstrom": {"Si124": 1.613, "Si125": 1.62}, "bond_angles_degrees": [161], "iao_charge": -0.93, "O 1s shift, eV": {"HSE06": -0.15, "r²SCAN": -0.14, "PBEsol": -0.17}, "parts_of_PBEsol's_shift_eV": {"initial_state": 0.15, "final_state": -0.32}}], "with_the_defect": [{"charge": "−1", "net_spin_moment_mu_B": 0, "Fermi levels at which our DFT code's HSE06 has it lowest of the charges that stayed at the defect, in eV over the valence edge of Si where that layer comes nearest, in a gap of 1.13 eV": [0.0, 1.13], "place": "2.6 Å into the amorphous SiO₂ from interface 2", "new_bonds_angstrom": {"Si124–O142": 1.84}, "atoms_with_a_hole": [{"atom": "O142", "which": "0.0 Å from the defect's centre", "place": "2.6 Å into the amorphous SiO₂ from interface 2", "bonds_angstrom": {"Si160": 1.589, "Si124": 1.841}, "bond_angles_degrees": [90], "iao_charge": -0.98, "O 1s shift, eV": {"HSE06": -3.21, "r²SCAN": -3.2, "PBEsol": -3.07}, "parts_of_PBEsol's_shift_eV": {"initial_state": -2.61, "final_state": -0.46}, "change_eV": {"HSE06": -3.08, "r²SCAN": -3.08, "PBEsol": -2.86}, "parts_of_PBEsol's_change_eV": {"initial_state": -2.23, "final_state": -0.63}, "size_check_eV": 0.05}, {"atom": "Si124", "which": "1.8 Å from the defect's centre", "place": "2.3 Å into the amorphous SiO₂ from interface 2", "bonds_angstrom": {"O228": 1.649, "O199": 1.667, "O249": 1.708, "O232": 1.77, "O142": 1.841}, "iao_charge": 1.77, "Si 2p shift, eV": {"HSE06": 2.63, "r²SCAN": 2.77, "PBEsol": 2.42}, "parts_of_PBEsol's_shift_eV": {"initial_state": 0.5, "final_state": 1.92}, "change_eV": {"HSE06": -1.3, "r²SCAN": -1.27, "PBEsol": -1.22}, "parts_of_PBEsol's_change_eV": {"initial_state": -1.06, "final_state": -0.16}, "size_check_eV": 0.01}, {"atom": "O232", "which": "3.6 Å from the defect's centre", "place": "1.9 Å into the amorphous SiO₂ from interface 2", "bonds_angstrom": {"Si125": 1.589, "Si124": 1.77}, "bond_angles_degrees": [157], "iao_charge": -0.94, "O 1s shift, eV": {"HSE06": -2.32, "r²SCAN": -2.28, "PBEsol": -2.18}, "parts_of_PBEsol's_shift_eV": {"initial_state": -1.6, "final_state": -0.58}, "change_eV": {"HSE06": -2.17, "r²SCAN": -2.14, "PBEsol": -2.01}, "parts_of_PBEsol's_change_eV": {"initial_state": -1.75, "final_state": -0.26}, "size_check_eV": 0.03}], "near_atoms_angstrom": {"O142": [0.0, 0.0, 0.0], "Si160": [-1.21, 0.97, -0.36], "Si124": [-1.19, -1.36, 0.35], "O249": [-2.3, -0.28, -0.38], "O228": [-0.2, -2.37, -0.49], "O199": [-1.02, -1.06, 1.98], "O208": [-1.55, 2.04, 0.8], "O184": [-1.1, 1.97, -1.65], "O188": [3.28, 1.04, 0.77], "O232": [-2.28, -2.72, 0.67], "Si164": [0.13, -3.11, -1.84], "O205": [0.51, 2.79, 2.38], "Si149": [-1.08, 2.97, 2.01], "O242": [3.24, -1.6, 0.95], "O214": [0.94, -2.18, -2.9], "Si135": [3.6, -0.22, 1.72], "Si8": [-1.28, -1.54, 3.48]}, "PBEsol's initial-state changes of the near atoms' lines, with no hole, eV": {"O142 1s": -2.23, "Si160 2p": -1.4, "Si124 2p": -1.06, "O249 1s": -1.65, "O228 1s": -1.29, "O199 1s": -1.28, "O208 1s": -0.74, "O184 1s": -0.64, "O188 1s": -0.82, "O232 1s": -1.75, "Si164 2p": -0.84, "O205 1s": -0.36, "Si149 2p": -0.53, "O242 1s": -0.52, "O214 1s": -0.6, "Si135 2p": -0.52, "Si8 2p": -0.74}}], "agreement_of_the_functionals_on_the_changes": {"margin": 0.1, "all methods": {"on_each_atom's_sign": {"agree": 3, "disagree": 0}, "on_each_pair's_order": {"agree": 3, "disagree": 0}}, "r²SCAN against HSE06": {"on_each_atom's_sign": {"agree": 3, "disagree": 0}, "on_each_pair's_order": {"agree": 3, "disagree": 0}, "mean_difference": 0.02, "mean_absolute_difference_as_percent_of_the_mean_size": 0.9, "mean_absolute_difference_in_changes_between_atoms_as_percent_of_their_mean_size": 1.7}, "PBEsol against HSE06": {"on_each_atom's_sign": {"agree": 3, "disagree": 0}, "on_each_pair's_order": {"agree": 3, "disagree": 0}, "mean_difference": 0.153, "mean_absolute_difference_as_percent_of_the_mean_size": 7.0, "mean_absolute_difference_in_changes_between_atoms_as_percent_of_their_mean_size": 7.9}}, "median minutes for one hole on 32 CPUs, with each functional starting from the last one's orbitals": {"PBEsol": 4.2, "r²SCAN": 5.3, "HSE06": 20.1}, "run_times": ["single points of the ground state in VASP, in PBEsol, then r²SCAN, then HSE06, 2 runs (256 to 257 atoms): 2,164 to 2,404 s each on 32 vCPUs (AMD EPYC).", "single points with a core hole in VASP, in PBEsol, then r²SCAN, then HSE06, 13 runs (256 to 257 atoms): 1,223 to 2,345 s each on 32 vCPUs (AMD EPYC, Intel Xeon)."]}